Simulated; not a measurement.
{"step": "Co(iPr-amd)* + H* → Co* + HiPr-amd*", "abbreviations": {"HiPr-amd": "N,N'-diisopropylacetamidine, C8H18N2", "iPr-amd": "N,N'-diisopropylacetamidinate, C8H17N2"}, "face": "CoSi₂(111)", "about": "Part of a network of reactions for the thermal atomic layer deposition of CoSi2 on itself. The slab was cut from the crystal at rev-vdW-DF2's lattice (a = 5.349 Å), and is 10.7 Å thick, with its lowest 50% of atoms held and Si outermost. In rev-vdW-DF2 it had the lowest surface energy of 18 endings of 9 low-index faces that aren't polar, each in its smallest cell, at chemical potentials midway between those of the film's equilibria with its two neighbouring solids. In rev-vdW-DF2's tests of this slab with Cl, CO and an adatom, a finer k-mesh than the energies' moved an energy of adsorption by up to 0.02 eV (1.6%), a wider cell (where the site was the same) by 0.01 eV (1.2%), and more held layers by 0.09 eV (7.5%), where the percentages are of those energies' mean size.", "method": "Plane-wave PAW DFT in our DFT code. rev-vdW-DF2 made the structures and vibrations, from starts that learned potentials proposed, and r²SCAN+rVV10, optB88-vdW and RPBE are single points on those structures. optB88-vdW is close kin to rev-vdW-DF2, so their agreement shows little, and RPBE has no dispersion, so it binds large fragments too weakly. A star marks what is adsorbed. Each fragment is alone in its cell on a clean face, where a film that grows is crowded and rough. Energies are electronic, with no zero-point energy unless they say so. The slab is Co48Si96, with its lowest 72 atoms held, in a cell of 1.49 nm² by 30 Å, with a dipole correction. Its k-mesh is 2×2 shifted for structures and 3×3 shifted for energies, which are extrapolated from a Gaussian smearing of 0.2 eV. Each energy had a search for lower electronic states. rev-vdW-DF2's also tested for a magnet, and the other methods have spin only where it found one. Wavenumbers are with the slab held still, so by the reduced mass the stretch of a bond to one of its atoms is too low, by up to about half where that atom is much the lighter. Reactants and products are each at their lowest found, and apart, from runs that aren't among those timed here. Atoms count as bonded within 1.22 times the sum of their covalent radii plus 0.1 Å, and hollows of different stacking aren't told apart.", "search": "The learned potential PET-MAD began 64 scans, and refined the lowest. Another learned potential climbed from 32 copies of the lowest tops. DFT tried 1 of the lowest paths, and a lower one may exist. Moves between sites and conformers are taken to be faster than the step. One calculator jumped between all these structures, which is the likely cause of any warning on its trajectory's energy.", "known_errors": ["Against 15 barriers of small molecules on Ru, Rh, Ir and NiAl, derived from measurements (three are those of functionals that match molecular beams, one of them RPBE), the mean absolute error was 0.41 eV (46% of the mean size) in rev-vdW-DF2, 0.50 (55%) in r²SCAN+rVV10, 0.35 (39%) in optB88-vdW and 0.16 (18%) in RPBE. On average rev-vdW-DF2 put the 7 from the gas 0.56 eV (77%) too low, the 5 splittings on the surface 0.29 eV (31%) too low and the 3 recombinations 0.28 eV (22%) too high. In rev-vdW-DF2, 29 differences between them of over 0.2 eV (0.87 on average) were 58% off, and 86% had the right sign. So rev-vdW-DF2 missed our pass mark (0.2 eV and 25%, with differences under 50% off and 85% right in sign). RPBE met it. Trends between faces are barely tested. No measured case had a halogen, a precursor or a large ligand, or was on Mo or a silicide.", "In all 26 whole reactions that were checked against tabulated enthalpies (of metal halides, carbonyls and RuO₄), all four methods put the way from the gaseous precursor to the film too far uphill, by a mean 1.6 to 1.9 eV a molecule (47% to 57% of the mean size). Their spread doesn't show this error, and how it's shared among the steps is unknown.", "A random 162 steps were searched again on PET-MAD alone, about three times as hard and from another seed. In rev-vdW-DF2 its top was over 0.1 eV lower (about 14% of a typical barrier) in 24, and that much higher in 11. Only 10 of the lower ones were converged saddles that lead to the products, and those were at most 0.5 eV lower.", "As a test of the program alone, VASP made r²SCAN+rVV10 single points on the same structures for 1099 steps of smaller fragments without spin. Its barriers differed from our DFT code's by a mean 0.004 eV (0.6% of their mean size), and by at most 0.03."], "outcome": "The top is a saddle that was converged on DFT's forces, with a negative curvature along its mode. DFT relaxations from its two sides gave the structures before and after it. Those could stop at 0.05 eV/Å, so either may be a shelf and no true minimum. It's the highest point of a path of several stages, not all of which DFT followed.", "top_above_the_reactants_eV": {"rev-vdW-DF2": 0.98, "r²SCAN+rVV10": 1.07, "optB88-vdW": 1.03, "RPBE": 1.04, "range": "0.09 eV, 9% of their mean size (0.09 eV without RPBE)"}, "reaction_energy_eV": {"rev-vdW-DF2": 0.57, "r²SCAN+rVV10": 0.39, "optB88-vdW": 0.58, "RPBE": 0.49, "range": "0.19 eV, 37% of their mean size (0.19 eV without RPBE)", "signs": "agree"}, "rates": {"about": "By transition-state theory, at kT/h over the highest in free energy of the top and the two sides, with no tunnelling, diffusion or count of equivalent paths. Where two fragments meet, a constant is per site, and is to be multiplied by both coverages. The adsorbate's atoms vibrate harmonically on a rigid slab, with imaginary modes and those under 50 cm⁻¹ raised to that, which understates the entropy of what is loosely bound.", "°C": [200, 300, 400], "forward": {"rev-vdW-DF2_zero_point_change_to_the_top_eV": -0.03, "rev-vdW-DF2_prefactor_over_the_top_at_300_°C_per_s": "8.2e+12", "log10_rate_constant_per_s": {"rev-vdW-DF2": [2.7, 4.5, 5.8], "r²SCAN+rVV10": [1.8, 3.8, 5.2], "optB88-vdW": [2.2, 4.1, 5.4], "RPBE": [2.0, 4.0, 5.3], "range": [0.9, 0.7, 0.6], "range_without_RPBE": [0.9, 0.7, 0.6]}}, "backward": {"rev-vdW-DF2_zero_point_change_to_the_top_eV": -0.15, "rev-vdW-DF2_prefactor_over_the_top_at_300_°C_per_s": "2.4e+12", "log10_rate_constant_per_s": {"rev-vdW-DF2": [9.5, 10.1, 10.5], "r²SCAN+rVV10": [6.7, 7.8, 8.5], "optB88-vdW": [9.2, 9.8, 10.2], "RPBE": [8.1, 8.9, 9.4], "range": [2.8, 2.3, 2.0], "range_without_RPBE": [2.8, 2.3, 2.0]}}}, "in_rev-vdW-DF2": {"apart": {"Co(iPr-amd)*": "Co to 3 Co and 4 Si; N to 1 Si", "H*": "H to 1 Co and 1 Si", "Co*": "Co to 3 Co and 4 Si", "HiPr-amd*": "N to 1 Si"}, "along_the_path": {"before": {"eV_against_the_top_on_the_structures_mesh": -0.81, "parting_Co1–N18_Å": 1.96, "forming_N18–H29_Å": 2.48, "bonded": "Co to 3 Co and 4 Si; N to 1 Si; H to 1 Co"}, "top": {"eV_against_the_top_on_the_structures_mesh": 0.0, "parting_Co1–N18_Å": 2.01, "forming_N18–H29_Å": 1.4, "bonded": "Co to 3 Co and 4 Si; N to 1 Si"}, "after": {"eV_against_the_top_on_the_structures_mesh": -0.2, "parting_Co1–N18_Å": 2.16, "forming_N18–H29_Å": 1.06, "bonded": "Co to 3 Co and 4 Si; N to 1 Si"}}, "at_the_top": {"bonds_to_the_slab_Å": {"Co1–Si(s)": [2.25, 2.27, 2.28, 2.33], "Co1–Co(s)": [2.53, 2.6, 2.6], "N7–Si(s)": [1.87]}, "own_bonds_Å": {"C2–C6": 1.51, "C6–N7": 1.34, "N7–C8": 1.49, "C8–C10": 1.53, "C8–C14": 1.53, "Co1–N18": 2.01, "C6–N18": 1.35, "N18–C19": 1.49, "C19–C21": 1.52, "C19–C25": 1.53, "Co1–H29": 1.54}, "bader_charge_e": -0.58, "bader_charges_e": {"Co1": -0.17, "C2": 0.03, "C6": 0.99, "N7": -1.36, "C8": 0.3, "C10": 0.02, "C14": 0.01, "N18": -1.03, "C19": 0.33, "C21": 0.01, "C25": 0.02}, "work_function_eV": {"clean": 5.15, "with_it": 3.73}, "d_band_centre_of_the_bonded_atoms_when_clean_eV": -1.25, "largest_move_of_a_slab_atom_Å": 0.53, "wavenumbers_cm-1": "988i 36 38 54 75 89 104 144 150 159 175 184 211 217 230 230 247 256 275 297 325 345 391 404 423 476 490 501 579 633 683 791 813 871 900 905 911 930 932 995 1008 1044 1096 1113 1122 1131 1158 1167 1298 1321 1329 1342 1346 1353 1357 1365 1373 1404 1420 1422 1428 1430 1432 1439 1448 1450 1454 1459 1487 1782 2873 2935 2936 2940 2943 2960 2975 3001 3003 3005 3007 3009 3011 3012 3015 3021 3143", "structure_Å": "Co1 0.00 0.00 0.72; C2 -0.41 -1.73 4.67; H3 0.63 -1.64 5.00; H4 -0.75 -2.73 4.91; H5 -1.01 -1.02 5.26; C6 -0.53 -1.45 3.20; N7 -1.10 -2.33 2.36; C8 -1.88 -3.51 2.83; H9 -2.29 -3.90 1.88; C10 -3.10 -3.13 3.67; H11 -2.86 -2.80 4.69; H12 -3.76 -4.01 3.75; H13 -3.67 -2.34 3.17; C14 -1.04 -4.66 3.38; H15 -1.65 -5.58 3.36; H16 -0.16 -4.84 2.75; H17 -0.70 -4.53 4.42; N18 -0.05 -0.29 2.71; C19 0.64 0.66 3.63; H20 0.26 0.46 4.64; C21 0.30 2.12 3.33; H22 0.73 2.75 4.12; H23 0.72 2.44 2.37; H24 -0.79 2.29 3.32; C25 2.15 0.42 3.62; H26 2.59 0.75 2.66; H27 2.63 1.00 4.42; H28 2.40 -0.64 3.75; H29 -0.97 0.35 1.87; Si(s) 0.05 -0.05 -1.55; Co(s) 1.13 1.86 -0.70; Co(s) -2.13 -0.14 -0.64; Co(s) 1.09 -1.94 -0.64; Si(s) -1.06 1.88 0.08; Si(s) 2.23 -0.02 0.07; Si(s) -1.01 -2.04 0.51"}}, "notes": ["Whatever has over nine atoms other than H is in a wider cell than the rest. Each energy is taken against its own cell's clean slab."], "run_times": ["a search for a fragment's poses with the learned potential PET-MAD (172 atoms): 1,620 s on 16 vCPUs (AMD EPYC).", "a search for a step's saddles with the learned potential PET-MAD (173 atoms): 7,738 s on 16 vCPUs (AMD EPYC).", "rev-vdW-DF2 search for a saddle and its ends in our DFT code, with the learned potential PET-MAD choosing the steps (173 atoms): 7,170 s on 16 vCPUs (AMD EPYC).", "rev-vdW-DF2 relaxation of a slab in our DFT code (144 atoms): 66 s on 16 vCPUs (AMD EPYC).", "rev-vdW-DF2 single point on a slab in our DFT code, with a search for lower electronic states, 3 runs (144 to 173 atoms): 41 to 742 s each on 16 vCPUs (AMD EPYC).", "r²SCAN+rVV10 single point on a slab in our DFT code, with a search for lower electronic states, 2 runs (144 to 173 atoms): 256 to 430 s each on 16 vCPUs (AMD EPYC).", "optB88-vdW single point on a slab in our DFT code, with a search for lower electronic states, 2 runs (144 to 173 atoms): 76 to 177 s each on 16 vCPUs (AMD EPYC, Intel Xeon).", "RPBE single point on a slab in our DFT code, with a search for lower electronic states, 2 runs (144 to 173 atoms): 65 to 216 s each on 16 vCPUs (AMD EPYC, Intel Xeon).", "searches for saddles and their ends with a learned potential, and not DFT (173 atoms): 26 s on one shared H100.", "rev-vdW-DF2 force constants of an adsorbate by finite differences in our DFT code, 5 runs (173 atoms): 955 to 2,535 s each on 16 vCPUs (AMD EPYC, Intel Xeon)."]}